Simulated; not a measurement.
{"formula": "BaAgRhF6", "space_group": "P312", "property": "relaxed structure and formation energy", "method": {"name": "r²SCAN", "program": "dft", "known_error": "On oxides and halides in our tests, it missed measured formation enthalpies by 0.07 eV per atom and volumes by 1% on average. Its competing phases and elements may have used any of our builds. Put on one zero, their energies agreed within 0.13 meV per atom in nine of ten, but about one magnetic run in fifty ended in another state."}, "notes": ["A learned potential took the relaxation's first steps, and DFT finished it. No distortion of lower symmetry was looked for, except any that an order of spins or orbitals brings, so the crystal may be unstable against one.", "The hull is built from a list of measured and predicted phases of these elements, in the same method. Most of those were relaxed by a learned potential and then loosely by DFT, which in a few left the potential's cell as it was.", "In our tests the cohesive energies of 22 transition metals missed by 0.4 eV per atom on average, and a compound carries its elements' errors in proportion.", "The formation energy is relative to fcc Ag, bcc Ba, fcc Rh and F₂ molecules.", "Our list of phases has no other structure of this formula, so none was compared.", "r²SCAN puts Cu's and Ag's filled d levels too high, so such a compound's gap is typically 1 to 2 eV too narrow, and can close."], "structure": {"cell": {"a": 5.883, "c": 5.257}, "sites": [["Ag", "1a", 0, 0, 0], ["Ba", "1d", "1/3", "2/3", 0.5], ["Rh", "1e", "2/3", "1/3", 0], ["F", "6l", 0.389, 0.0548, 0.7859]], "relaxed_in": "r²SCAN", "before_relaxation": {"source": "a calculated one from the Alexandria database", "space_group": "P312", "cell": {"a": 5.99, "c": 5.291}, "sites": [["Ag", "1a", 0, 0, 0], ["Ba", "1d", "1/3", "2/3", 0.5], ["Rh", "1e", "2/3", "1/3", 0], ["F", "6l", 0.3882, 0.0542, 0.7854]]}}, "values": {"formation_energy_eV_per_atom": -2.462, "energy_above_hull_meV_per_atom": 59, "cohesive_energy_eV_per_atom": 4.2, "band_gap_eV": 2.59, "gap_is_direct": false, "least_direct_gap_eV": 2.62, "density_g_per_cm3": 4.87, "volume_Å3_per_atom": 17.5, "magnetic_order": "none", "dimensions_of_bonding": 3, "is_polar": false, "nearest_neighbours_Å": {"Rh–F": 1.99, "Ag–F": 2.42, "Ba–F": 2.61}, "neighbours": {"Ag": "6 F at 2.42 Å [AgF₆ octahedron, angles 70 to 100°]", "Ba": "6 F at 2.61 Å [BaF₆ octahedron, angles 82 to 99°]", "Rh": "6 F at 1.99 Å [RhF₆ octahedron]", "F": "1 Rh at 1.99 Å, 1 Ag at 2.42 Å and 1 Ba at 2.61 Å"}, "shortest_distances_of_other_pairs_Å": {"Ag–Rh": 3.4}, "lowest_mixture_of_other_formulas": [{"formula": "BaRhF5", "space_group": "P2_12_12_1", "share_of_atoms": 0.778, "formation_energy_eV_per_atom": -2.91, "structure_is_by_analogy": true}, {"formula": "AgF", "space_group": "P6_3/mmc", "share_of_atoms": 0.222, "formation_energy_eV_per_atom": -1.159, "structure_is_from": "our own calculations"}], "energy_above_that_mixture_meV_per_atom": 59}, "notes_on_the_results": {"notes": ["Through its 6 F, Ag shares edges with 3 Rh, and corners with 6 Ba. Through its 6 F, Ba shares corners with 6 Ag and 6 Rh. Through its 6 F, Rh shares edges with 3 Ag, and corners with 6 Ba.", "The AgF in the mixture lies 20 meV per atom below a measured form, which is in space group Fm-3m (COD 9008598).", "No moments survive from a start with parallel spins.", "The band gap is indirect, from L to a point near k = (0.33, 0.33, 0.05). The least direct gap lies at a point near k = (0.33, 0.33, 0.05). Here k is in the reciprocal axes of the conventional cell."]}, "run_times": {"relaxation_and_ground_state": ["The learned potential PET-MAD, first guess at the structure, which DFT may not use (9 atoms): 14 s on 4 vCPUs (AMD EPYC).", "r²SCAN single point, 2 runs (9 atoms): 15 s (80 k-points, spin-polarised) and 17 s (7×7×7 k-mesh) on 4 vCPUs (AMD EPYC).", "r²SCAN relaxation (9 atoms, 80 k-points, 6 steps): 15 s on 4 vCPUs (AMD EPYC).", "r²SCAN single point with band energies, 3 runs (9 atoms, 80 k-points): from 12 s (bands at 24 k-points) to 25 s (bands at 68 k-points) on 4 vCPUs (AMD EPYC), summing to 61 s.", "Together these used 8.1 vCPU-minutes."]}}